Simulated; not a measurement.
{"formula": "Ag2ZnSn", "space_group": "P4/mmm", "property": "orbital make-up of the electronic states", "method": {"name": "r²SCAN, with Löwdin's projections of the states", "program": "our DFT code", "known_error": "In our tests on 61 crystals, our DFT code and VASP agreed within 0.05 eV on a centre and 1 point on a share nine times in ten, but another choice of orbitals often changes a share by 10 to 60% of itself, and typically moves a centre by 0.1 eV, or by 0.3 for an early metal's d and 0.7 for a metal's p."}, "notes": ["Our DFT code projects the states on free atoms' orbitals, made orthogonal by Löwdin's method, and our own script averages over energy, so counts and shares are approximate.", "A shell's centre is the mean energy of the middle 80% of its filled states, over all its element's atoms, and its marks are the means around their 10% and 90% points. Its count includes its share of the bonds, so a formally empty shell has one too.", "In our tests against measurement (in arXiv:1505.05245 and arXiv:2007.11150), r²SCAN put the d states of Zn and Cd 1.6 to 3.2 eV too high.", "Energies are from the Fermi level, and states are counted down to −12 eV, or −17 for Zn 3d, Sn 5s and Sn 5p. A shell may have gaps between its marks, so its centre is a mean and needn't be a level. Weight in a distant band can pull a mark far out, and the centre too.", "Densities of states are of both spins, and are converged to about 5%, except beside narrow peaks and in dips. Those at the Fermi level are averaged over about 0.1 eV, so beside a steep edge they take in its tail.", "These states are calculated without spin–orbit coupling, which would split Sn 5p.", "The remaining notes are on the crystal's structure and ground state.", "r²SCAN puts grey tin, the reference for Sn, about 0.1 eV per atom too far below white tin, the metal (against the real difference in Mehl et al., arXiv:2010.07168). So a metal's formation energy can be about 0.1 eV too high for each Sn atom, as our fit to measured intermetallics also finds, with a wide scatter. That changes its energy above the hull only where elemental Sn is a competing phase."], "caution": "Some of these results are doubtful; see the notes after them.", "structure": {"cell": {"a": 4.157, "c": 4.272}, "sites": [["Ag", "2e", 0, 0.5, 0.5], ["Zn", "1a", 0, 0, 0], ["Sn", "1c", 0.5, 0.5, 0]], "relaxed_in": "r²SCAN", "starting_structure": "a calculated one from the Alexandria database"}, "values": {"filled_shells": {"Ag 4d": {"electrons_per_atom": 9.8, "centre_eV": -5.26, "lower_mark_eV": -6.3, "upper_mark_eV": -4.1}, "Zn 3d": {"electrons_per_atom": 10.0, "centre_eV": -7.86, "lower_mark_eV": -8.0, "upper_mark_eV": -7.5}, "Sn 5s": {"electrons_per_atom": 1.7, "centre_eV": -7.46, "lower_mark_eV": -9.9, "upper_mark_eV": -1.9}, "Sn 5p": {"electrons_per_atom": 3.4, "centre_eV": -3.47, "lower_mark_eV": -7.0, "upper_mark_eV": -0.6}}, "states_at_the_fermi_level_per_eV_per_atom": 0.29, "mean_states_per_eV_per_atom_in_ranges_from_the_fermi_level": {"−1.5 to 0 eV": 0.31, "−0.3 to 0 eV": 0.29, "0 to 0.3 eV": 0.29, "0 to 1.5 eV": 0.3}, "shares_at_the_fermi_level_percent": {"Sn 5p": 43, "Ag 4d": 9, "Sn 5s": 5, "Zn 3d": 1, "the rest": 41}, "states_at_the_fermi_level_per_eV_per_atom_of_its_element": {"Ag 4d": 0.054, "Zn 3d": 0.007, "Sn 5s": 0.063, "Sn 5p": 0.51}}, "ground_state": {"method": "r²SCAN", "program": "our DFT code", "energy_above_hull_meV_per_atom": 124, "magnetic_order": "none"}, "notes_on_the_results": {"notes": ["Within 1.5 eV of the Fermi level the density of states, per eV and atom and averaged over about 0.1 eV, is highest (0.35) at the lower end of that range. Within 1.5 eV of the Fermi level it is lowest (0.26) at +0.65 eV.", "The rest of the states lies in shells that aren't named, such as most elements' outer s, or in no orbital, as between the atoms. At the Fermi level it is so large that the named shells are a poor description. Most metals' empty p shells aren't projected on, so their neighbours' counts and shares take in part of that weight."]}, "run_times": {"this_property": ["Our DFT code, r²SCAN single point with density of states (4 atoms, 648 k-points, 3,840-point k-mesh for the density of states): 29 s on 4 vCPUs (Intel Xeon)."]}}